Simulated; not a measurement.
{"formula": "RbKNa2S2", "space_group": "P4mm", "property": "phonon spectrum", "method": {"name": "harmonic phonons by finite displacements in r²SCAN+rVV10", "program": "The DFT code for the forces and phonopy 4.13 for the interpolation, with our own scripts for the force constants and sums", "known_error": "In our tests of r²SCAN on insulators without moments, the highest optical frequency at Γ, without any longitudinal shift, was typically 1.3% from the measured one (91 crystals) and the entropy at 298 K 1.2% (62), with nine in ten within about 6 and 4%, but one soft polar mode was 30% too low."}, "notes": ["The force constants are from frozen waves at 10 distinct wavevectors, on a superlattice that is at least 18 Å across.", "The LO–TO splitting is from Born charges and ε∞ found by perturbation theory with r²SCAN.", "The optical frequencies at Γ are without the shift of the longitudinal modes.", "The sums over the modes are given whether or not the crystal survives to each temperature, and leave out anharmonicity and thermal expansion.", "An instability between the calculated wavevectors could be missed, as could a weak one to a uniform strain.", "The Debye temperature is that of a Debye spectrum with the same mean frequency, and can lie far from the usual one, which rests on the sound waves.", "The dispersion's lines are in the reciprocal axes of the conventional cell, and run from Γ up to the wave that doubles the primitive cell. A point with * is interpolated, which is least sure for the lowest branches, and can make a real mode imaginary. At ζ = 0 the longitudinal modes have their shift for that direction.", "The remaining notes are on the crystal's structure and ground state.", "The gap in r²SCAN+rVV10 is typically 20 to 30% too narrow, by our tests."], "structure": {"cell": {"a": 4.61, "c": 7.435}, "sites": [["Rb", "1a", 0, 0, 0], ["K", "1b", 0.5, 0.5, 0.2956], ["Na", "2c", 0.5, 0, 0.6475], ["S", "1a", 0, 0, 0.437], ["S", "1b", 0.5, 0.5, 0.8594]], "relaxed_in": "r²SCAN+rVV10", "starting_structure": "a calculated one from the Open Quantum Materials Database"}, "values": {"has_imaginary_modes": false, "highest_frequency_cm-1": 285, "optical_frequencies_at_gamma_cm-1": [80, 80, 92, 92, 110, 139, 147, 147, 164, 206, 206, 206, 229, 229, 239], "highest_longitudinal_frequency_at_gamma_cm-1": 285, "frequencies_at_zone_boundary_cm-1": {"Z": [36, 36, 63, 63, 78, 99, 99, 100, 127, 147, 147, 164, 206, 206, 228, 229, 229, 282], "M": [61, 61, 83, 102, 102, 106, 136, 136, 148, 151, 153, 163, 197, 197, 208, 208, 248, 251], "R": [63, 66, 69, 77, 85, 90, 109, 125, 134, 147, 192, 193, 207, 215, 217, 218, 222, 226], "X": [66, 76, 76, 77, 101, 102, 108, 126, 131, 141, 188, 188, 196, 205, 215, 217, 231, 240], "A": [67, 69, 69, 85, 92, 92, 142, 142, 148, 151, 173, 180, 196, 196, 209, 209, 244, 244]}, "dispersion_cm-1": {"(ζ, 0, 0)": {"ζ = 0": [0, 0, 0, 80, 80, 92, 109, 110, 139, 147, 147, 164, 206, 206, 229, 229, 239, 273], "ζ = 1/8*": [21, 23, 40, 80, 83, 93, 101, 118, 139, 145, 157, 165, 204, 206, 225, 228, 238, 270], "ζ = 1/4*": [44, 46, 68, 80, 88, 96, 99, 123, 139, 140, 170, 178, 199, 209, 216, 226, 232, 262], "ζ = 3/8*": [59, 68, 75, 78, 92, 103, 107, 127, 131, 141, 179, 190, 195, 210, 212, 221, 226, 250], "ζ = 1/2": [66, 76, 76, 77, 101, 102, 108, 126, 131, 141, 188, 188, 196, 205, 215, 217, 231, 240]}, "(ζ, ζ, 0)": {"ζ = 0": [0, 0, 0, 80, 80, 92, 109, 110, 139, 147, 147, 164, 206, 206, 229, 229, 239, 273], "ζ = 1/8*": [30, 35, 52, 79, 86, 91, 100, 124, 139, 152, 156, 165, 202, 205, 222, 225, 238, 270], "ζ = 1/4": [57, 58, 70, 86, 93, 101, 103, 136, 145, 161, 166, 168, 195, 203, 208, 213, 240, 261], "ζ = 3/8*": [61, 62, 79, 95, 99, 109, 121, 136, 155, 157, 160, 163, 196, 197, 207, 209, 245, 253], "ζ = 1/2": [61, 61, 83, 102, 102, 106, 136, 136, 148, 151, 153, 163, 197, 197, 208, 208, 248, 251]}, "(0, 0, ζ)": {"ζ = 0": [0, 0, 0, 80, 80, 92, 92, 110, 147, 147, 164, 169, 206, 206, 207, 229, 229, 285], "ζ = 1/8*": [11, 11, 23, 77, 77, 94, 94, 110, 147, 147, 162, 164, 206, 206, 211, 229, 229, 284], "ζ = 1/4*": [22, 22, 45, 72, 72, 97, 97, 109, 147, 147, 147, 164, 206, 206, 220, 229, 229, 284], "ζ = 3/8*": [32, 32, 66, 66, 66, 99, 99, 105, 133, 147, 147, 164, 206, 206, 226, 229, 229, 283], "ζ = 1/2": [36, 36, 63, 63, 78, 99, 99, 100, 127, 147, 147, 164, 206, 206, 228, 229, 229, 282]}}, "density_of_states": {"bin_width_cm-1": 20, "percent_of_modes": [0, 1, 4, 14, 13, 7, 8, 8, 8, 7, 16, 7, 6, 1, 0]}, "mean_frequency_cm-1": 147, "mean_frequency_by_element_cm-1": {"Rb": 77, "K": 97, "Na": 182, "S": 172}, "debye_temperature_of_the_mean_frequency_K": 283, "widest_gap_cm-1": 0, "zero_point_energy_meV_per_atom": 27.4, "vibrational_free_energy_meV_per_atom": {"50 K": 27, "100 K": 22, "200 K": 0, "298 K": -33, "600 K": -177, "1000 K": -429}, "vibrational_entropy_J_per_K_mol_atoms": {"50 K": 4.5, "100 K": 13.5, "200 K": 27.5, "298 K": 36.8, "600 K": 53.8, "1000 K": 66.4}, "isochoric_heat_capacity_J_per_K_mol_atoms": {"50 K": 8.7, "100 K": 17.2, "200 K": 22.4, "298 K": 23.8, "600 K": 24.6, "1000 K": 24.8}, "isochoric_specific_heat_at_298_K_J_per_g_K": 0.607, "mean_on_site_force_constant_N_per_m": {"Rb": 35, "K": 24, "Na": 49, "S": 61}, "rms_displacement_along_one_axis_at_298_K_Å": {"Rb": 0.142, "K": 0.164, "Na": 0.131, "S": 0.121}, "rms_displacement_along_one_axis_at_0_K_Å": {"Rb": 0.054, "K": 0.07, "Na": 0.068, "S": 0.06}, "rms_displacement_by_axis_at_298_K_Å": {"Rb": {"c": 0.137, "perpendicular to c": 0.144}, "K": {"c": 0.151, "perpendicular to c": 0.17}, "Na": {"c": 0.14, "perpendicular to c": 0.127}, "S": {"c": 0.125, "perpendicular to c": 0.119}}}, "ground_state": {"method": "r²SCAN+rVV10", "program": "dft", "energy_above_hull_meV_per_atom": 9, "magnetic_order": "none"}, "notes_on_the_results": {"notes": ["The zone's boundary is listed only where a wave doubles the cell. The softest mode there has 45% of its kinetic energy on Rb, 31% on S and 23% on Na, and moves the atoms mostly perpendicular to c.", "The spectrum has no gap wider than 6 cm⁻¹."]}, "run_times": {"this_property": ["r²SCAN+rVV10 single point, 11 runs (6 atoms, 128 k-points): 7 to 13 s each on 4 vCPUs, summing to 1.8 min.", "r²SCAN+rVV10 single point, 56 runs: from 5 s (12 atoms, 64 k-points) to 44 s (24 atoms, 32 k-points) on 16 vCPUs, summing to 11 min.", "r²SCAN DFPT permittivity and Born charges with their ground state (6 atoms, 75 k-points, further k-points of its own for the field's response): 10 s on 4 vCPUs (AMD EPYC).", "phonopy, phonon spectrum and thermal properties from given force constants (6 atoms): 1 s on 4 vCPUs (AMD EPYC).", "phonopy, phonon density of states from given force constants (6 atoms): 2 s on 4 vCPUs (AMD EPYC).", "phonopy, phonon dispersion from given force constants (6 atoms): 2 s on 4 vCPUs (AMD EPYC).", "Together these used 3.1 vCPU-hours."]}}